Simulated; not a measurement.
{"subject": "A step of wet etching: the Si–O bond of Si(OSiH₃)(OH)₂–OSiH₃, attacked in water by OH⁻, with no further water molecules", "context": "The cluster is a free molecule that stands for one site of SiO₂, with no lattice to hold it. The etchant is met in TMAH, KOH and ammonia baths. Clusters and etchants are crossed systematically, so this needn't be a workable etch, and one step's rate isn't a film's etch rate.", "cluster_smiles": "O[Si:1](O)(O[SiH3])[O:2][SiH3]", "etchant_smiles": "[OH-:3]", "numbered_atoms": "1 is the centre, 2 leaves it, and 3 or an atom like it attacks. Protons on N, O, S and halogens are free to move, so the names are of the starting forms.", "total_charge": -1, "method": {"search": "A learned potential (OrbMol-v2), with a correction for the solvent that we fitted to DFT, searched at random for the complexes, intermediates and saddles, with protons passing directly or by way of the other molecules. It kept only paths on which the named etchant breaks the named bond, though a water may bind the centre too, and which leave the cluster's other bonds whole. So an attack by another of the molecules, on another bond or on a capping group may be faster. Most of that search ran on a quicker network that we taught to copy the potential, which then refined the lowest. All structures are closed shells, so no path by way of radicals, or of the solid's own electrons and holes, was searched.", "structures_and_vibrations": "B3LYP-D4 in PySCF, in a C-PCM continuum of water with SMD's radii (but at least 2 Å for metals), then converged the lowest candidates, followed each saddle downhill to both its ends by relaxations in short steps, and gave the vibrations, by differences of its forces. Its basis is def2-SVP on H to F, and def2-TZVP on heavier atoms without the main groups' f functions, with diffuse functions on N, chalcogens and halogens. Every structure, vibration and energy here is from DFT or beyond. ", "energies": "Final energies are single points by PySCF, in the def2-TZVPD basis with density fitting, in SMD's continuum of water at 25 °C, with SMD18's radii for Br and I and at least 2 Å for each metal. Elements past Kr have def2's scalar-relativistic core potentials, and there is no other relativity, no spin–orbit coupling and no counterpoise correction. The second continuum is C-PCM, with 1.2 times the van der Waals radii (1.32 Å for H, and at least 2.4 Å for metals) and no surface tensions. The values in a vacuum are on the same structures. There most ions with two or more negative charges don't bind their last electrons, which only the basis holds in. CCSD(T) is a composite estimate of its basis limit in a vacuum, with ωB97M-V's solvation energy added: Hartree–Fock in quadruple zeta, MP2's correlation extrapolated from triple and quadruple zeta (both by PySCF), and Psi4's DLPNO-CCSD(T) less its local MP2 in triple zeta, with its normal cut-offs, but for a tight one on pairs and looser ones on triples. The bases are jun-cc-pV(n+d)Z for H, B to F and Al to Cl, cc-pwCVnZ for the d block, and aug-cc-pwCVnZ less its highest diffuse shell for the heavier p block, with core potentials from Cu on. The d block's outer cores and the heavier p block's d shells are correlated, and other cores are frozen. On 14 small reactions of ours, the local approximation was 0.014 eV (0.6% of their mean size) from canonical CCSD(T) on average, and at most 0.04 eV (3%), and bound every complex a little too weakly.", "charges_and_bond_orders": "Charges, Wiberg's bond orders (both in intrinsic atomic orbitals) and frontier levels are ωB97M-V's in SMD. Atoms are numbered by their lines in that point's own structure, and angles are in degrees.", "free_energies": "A free energy adds to each method's energy the zero-point and thermal terms of a rigid rotor and harmonic oscillator, with Grimme's free-rotor entropy for soft modes, at 1 mol/L. Each state is the lowest arrangement that was found for it, with no symmetry number or entropy of conformers, so values are for one bond. Changes of conformer and of hydrogen bonds, the moves of protons away from an intermediate's centre or within the reactants' and products' complexes, and a metal's uptake of water are all taken to be fast.", "barriers_and_rates": "The barrier is the largest rise in free energy along the path, from the separate reactants, their complex, or any intermediate that is reached before that rise's top. B3LYP-D4, with estimated thermal terms, judges which minima off the path are so reached. But where such a minimum seemed deep enough to raise the barrier, and its way in lay within about 30 kJ/mol of that top, ωB97M-V at 25 °C settles it for all methods. Every method's barrier is along the path that is lowest by ωB97M-V, which needn't be its own lowest. Rates are Eyring's, with no tunnelling or recrossing. The continuum is that of pure water at 25 °C at every temperature, which is a rough stand-in for a hot or concentrated bath, and its own entropy is counted in the energy. Bringing molecules together costs a gas's entropy here, so a barrier from the separate reactants probably grows too fast with temperature, by roughly 15 kJ/mol in 100 K, and these rates give no reliable activation energy."}, "known_errors": "These calculations missed their check against measurements, in every method. On 31 measured rates of molecules in water, ωB97M-V's barriers are 13 kJ/mol (17%) off on average, which is over a hundredfold in rate. It orders 49 of 53 clearly different pairs of molecules' rates rightly, but its differences are about as far off as the measured ones are large. Against 19 etch rates of Si, Ge and their compounds, each taken as one site's barrier, it's 27 kJ/mol (30%) off, and orders only 16 of 21 clear pairs rightly, so it doesn't predict selectivities. Its 22 activation energies are 30 kJ/mol (51%) too low on average. No molecule tested an oxidation, fluoride's attack on Si, or any bond of Si or Ge but Si–O, and nothing tested HfO₂, ZrO₂, a low-k film or any III–V compound but AlN. For Si–O bonds, ωB97M-V's barriers are 13 kJ/mol (19%) too high on average for four methylsiloxanes with H₃O⁺ and OH⁻, but 30 (30%) too low against six etch rates of silica. The continuum alone hydrates a small ion too weakly, so with few waters the separate reactants lie too high, by tens of kJ/mol where there are none, and the levels above them are too low. The barrier can still be much higher, with so little water to carry a proton or hydrate the group that leaves. Water's own path also runs in such a bath, so a barrier above water's doesn't mean that this etchant slows the step. In our own tests, three new searches in place of the one, with an earlier and less thorough way of following them up, moved 102 barriers by 4 kJ/mol (6%) on average, 13 of them by over 10, and by at most 26. Converging and vibrating the structures again in a triple-zeta basis on every atom moved 21 smaller cases' barriers by 1.2 kJ/mol (1.4%) on average, and by at most 4. The forces leave out the grid's response. Adding it, on a finer grid, moved 34 structures' free energies by 0.3 kJ/mol on average (0.4% of a typical barrier), and by at most 3.", "separate_reactants": {"about": "The zero of every level is the cluster alone at 1 mol/L, and the etchant together with its waters at 1 mol/L, each in the continuum.", "cluster": {"centre": "Si2", "centre's_charge": 1.96, "centre's_neighbours": [{"atoms": "Si2–O6", "group": "O(Si), which leaves", "length_ang": 1.619, "bond_order": 0.73, "charge": -1.02, "hydrogen_bonds_accepted": 0}, {"atoms": "Si2–O1", "group": "OH", "length_ang": 1.633, "bond_order": 0.76, "charge": -0.91, "hydrogen_bonds_accepted": 0, "angle_from_the_leaving_atom": 105}, {"atoms": "Si2–O3", "group": "OH", "length_ang": 1.636, "bond_order": 0.75, "charge": -0.91, "hydrogen_bonds_accepted": 0, "angle_from_the_leaving_atom": 112}, {"atoms": "Si2–O4", "group": "O(Si)", "length_ang": 1.619, "bond_order": 0.72, "charge": -1.02, "hydrogen_bonds_accepted": 0, "angle_from_the_leaving_atom": 111}], "highest_filled_eV": -11.099, "lowest_empty_eV": 0.637, "imaginary_modes_counted_as_real_per_cm": ["16i"]}, "etchant_with_its_waters": {"molecules": "OH⁻", "highest_filled_eV": -9.125}}, "mechanism": "associative: the centre takes a new group, and the bond breaks afterwards", "lowest_path_found": [{"point": "the reactants' complex", "molecules": "Si₃H₇O₄⁻ + H₂O", "free_energy_at_25_C_kJ_per_mol": {"ωB97M-V": -54.6, "PBE0-D3(BJ)": -58.4, "r²SCAN-D4": -62.4, "LC-ωPBE-D3(BJ)": -52.8, "CCSD(T)": -53.9, "ωB97M-V in C-PCM": -72.9}, "energy_without_thermal_terms_by_ωB97M-V_kJ_per_mol": -95.8, "centre": "Si2", "centre's_charge": 1.87, "centre's_neighbours": [{"atoms": "Si2–O6", "group": "O(Si), which leaves", "length_ang": 1.661, "bond_order": 0.65, "charge": -1.03, "hydrogen_bonds_accepted": 0}, {"atoms": "Si2–O1", "group": "OH", "length_ang": 1.657, "bond_order": 0.7, "charge": -0.93, "hydrogen_bonds_accepted": 0, "angle_from_the_leaving_atom": 107}, {"atoms": "Si2–O3", "group": "O", "length_ang": 1.571, "bond_order": 1.04, "charge": -1.15, "hydrogen_bonds_accepted": 1, "angle_from_the_leaving_atom": 114}, {"atoms": "Si2–O4", "group": "O(Si)", "length_ang": 1.661, "bond_order": 0.65, "charge": -1.03, "hydrogen_bonds_accepted": 0, "angle_from_the_leaving_atom": 104}]}, {"point": "saddle 1", "what": "Between the two ends of its descents, Si2–O8 forms and H9 moves from O8 to O1.", "unstable_mode_per_cm": "212i", "that_mode_mostly_changes": ["Si2–O8"], "free_energy_at_25_C_kJ_per_mol": {"ωB97M-V": 1.3, "PBE0-D3(BJ)": 4.3, "r²SCAN-D4": -3.8, "LC-ωPBE-D3(BJ)": 8.5, "CCSD(T)": 6.7, "ωB97M-V in C-PCM": -23.1}, "energy_without_thermal_terms_by_ωB97M-V_kJ_per_mol": -44.6, "centre": "Si2", "centre's_charge": 1.9, "centre's_neighbours": [{"atoms": "Si2–O6", "group": "O(Si), which leaves", "length_ang": 1.666, "bond_order": 0.65, "charge": -1.03, "hydrogen_bonds_accepted": 0}, {"atoms": "Si2–O1", "group": "OH", "length_ang": 1.65, "bond_order": 0.74, "charge": -0.94, "hydrogen_bonds_accepted": 0, "angle_from_the_leaving_atom": 100}, {"atoms": "Si2–O3", "group": "OH", "length_ang": 1.652, "bond_order": 0.73, "charge": -0.93, "hydrogen_bonds_accepted": 0, "angle_from_the_leaving_atom": 100}, {"atoms": "Si2–O4", "group": "O(Si)", "length_ang": 1.645, "bond_order": 0.68, "charge": -1.02, "hydrogen_bonds_accepted": 0, "angle_from_the_leaving_atom": 101}, {"atoms": "Si2–O8", "group": "OH", "length_ang": 2.389, "bond_order": 0.21, "charge": -1.08, "hydrogen_bonds_accepted": 0, "angle_from_the_leaving_atom": 172}]}, {"point": "intermediate 1", "what": "an adduct", "molecules": "Si₃H₉O₅⁻", "free_energy_at_25_C_kJ_per_mol": {"ωB97M-V": -51.7, "PBE0-D3(BJ)": -47.8, "r²SCAN-D4": -57.3, "LC-ωPBE-D3(BJ)": -45.9, "CCSD(T)": -49.3, "ωB97M-V in C-PCM": -79.1}, "energy_without_thermal_terms_by_ωB97M-V_kJ_per_mol": -105.4, "centre": "Si2", "centre's_charge": 1.85, "centre's_neighbours": [{"atoms": "Si2–O6", "group": "O(Si), which leaves", "length_ang": 1.784, "bond_order": 0.53, "charge": -1.05, "hydrogen_bonds_accepted": 0}, {"atoms": "Si2–O1", "group": "OH", "length_ang": 1.694, "bond_order": 0.67, "charge": -0.93, "hydrogen_bonds_accepted": 0, "angle_from_the_leaving_atom": 90}, {"atoms": "Si2–O3", "group": "OH", "length_ang": 1.695, "bond_order": 0.67, "charge": -0.92, "hydrogen_bonds_accepted": 0, "angle_from_the_leaving_atom": 90}, {"atoms": "Si2–O4", "group": "O(Si)", "length_ang": 1.763, "bond_order": 0.54, "charge": -1.05, "hydrogen_bonds_accepted": 0, "angle_from_the_leaving_atom": 180}, {"atoms": "Si2–O8", "group": "OH", "length_ang": 1.694, "bond_order": 0.67, "charge": -0.92, "hydrogen_bonds_accepted": 0, "angle_from_the_leaving_atom": 89}]}, {"point": "saddle 2", "what": "Between the two ends of its descents, Si2–O6 breaks.", "unstable_mode_per_cm": "184i", "that_mode_mostly_changes": ["Si2–O6"], "free_energy_at_25_C_kJ_per_mol": {"ωB97M-V": -24.9, "PBE0-D3(BJ)": -24.2, "r²SCAN-D4": -32.8, "LC-ωPBE-D3(BJ)": -17.3, "CCSD(T)": -21.3, "ωB97M-V in C-PCM": -53.1}, "energy_without_thermal_terms_by_ωB97M-V_kJ_per_mol": -70.7, "centre": "Si2", "centre's_charge": 1.89, "centre's_neighbours": [{"atoms": "Si2–O6", "group": "O(Si), which leaves", "length_ang": 2.323, "bond_order": 0.22, "charge": -1.11, "hydrogen_bonds_accepted": 0}, {"atoms": "Si2–O1", "group": "OH", "length_ang": 1.655, "bond_order": 0.72, "charge": -0.93, "hydrogen_bonds_accepted": 0, "angle_from_the_leaving_atom": 78}, {"atoms": "Si2–O3", "group": "OH", "length_ang": 1.656, "bond_order": 0.72, "charge": -0.91, "hydrogen_bonds_accepted": 0, "angle_from_the_leaving_atom": 86}, {"atoms": "Si2–O4", "group": "O(Si)", "length_ang": 1.666, "bond_order": 0.64, "charge": -1.03, "hydrogen_bonds_accepted": 0, "angle_from_the_leaving_atom": 175}, {"atoms": "Si2–O8", "group": "OH", "length_ang": 1.656, "bond_order": 0.72, "charge": -0.93, "hydrogen_bonds_accepted": 0, "angle_from_the_leaving_atom": 79}]}, {"point": "the products' complex", "molecules": "Si₂H₅O₄⁻ + SiH₄O", "free_energy_at_25_C_kJ_per_mol": {"ωB97M-V": -47.1, "PBE0-D3(BJ)": -51.8, "r²SCAN-D4": -57.6, "LC-ωPBE-D3(BJ)": -45.0, "CCSD(T)": -44.2, "ωB97M-V in C-PCM": -68.7}, "energy_without_thermal_terms_by_ωB97M-V_kJ_per_mol": -88.7, "centre": "Si2", "centre's_charge": 1.88, "centre's_neighbours": [{"atoms": "Si2–O6", "group": "OH(Si), which leaves", "length_ang": 3.578, "bond_order": 0, "charge": -0.98, "hydrogen_bonds_accepted": 0}, {"atoms": "Si2–O1", "group": "OH", "length_ang": 1.664, "bond_order": 0.69, "charge": -0.93, "hydrogen_bonds_accepted": 0}, {"atoms": "Si2–O3", "group": "OH", "length_ang": 1.667, "bond_order": 0.69, "charge": -0.93, "hydrogen_bonds_accepted": 0}, {"atoms": "Si2–O4", "group": "O(Si)", "length_ang": 1.651, "bond_order": 0.65, "charge": -1.03, "hydrogen_bonds_accepted": 0}, {"atoms": "Si2–O8", "group": "O", "length_ang": 1.575, "bond_order": 1.01, "charge": -1.13, "hydrogen_bonds_accepted": 1}], "imaginary_modes_counted_as_real_per_cm": ["43i"]}], "barrier": {"at_25_C_kJ_per_mol": {"ωB97M-V": 55.9, "PBE0-D3(BJ)": 62.7, "r²SCAN-D4": 58.6, "LC-ωPBE-D3(BJ)": 61.3, "CCSD(T)": 60.7, "ωB97M-V in C-PCM": 49.8}, "range_over_the_methods_kJ_per_mol": 12.9, "that_range_as_percent_of_ωB97M-V's_barrier": 23, "by_ωB97M-V_it_runs": "from the reactants' complex to saddle 1", "its_parts_by_ωB97M-V_kJ_per_mol": {"energy_in_a_vacuum": 13.7, "the_continuum": 37.5, "zero_point_energy": -0.3, "thermal_enthalpy": -3.6, "minus_T_times_entropy": 8.6}, "the_same_rise_by_the_structures'_B3LYP-D4_kJ_per_mol": 70.8}, "rates": [{"celsius": 25, "barrier_by_ωB97M-V_kJ_per_mol": 55.9, "log10_of_the_rate_per_second_with_1_mol_per_L_of_etchant": {"ωB97M-V": 3.0, "PBE0-D3(BJ)": 1.8, "r²SCAN-D4": 2.5, "LC-ωPBE-D3(BJ)": 2.0, "CCSD(T)": 2.2, "ωB97M-V in C-PCM": 4.1}, "log10_of_the_dilute_rate_constant_from_the_separate_reactants_by_ωB97M-V_L_per_mol_s": "so high that the reactants' meeting would limit it"}, {"celsius": 80, "barrier_by_ωB97M-V_kJ_per_mol": 57.0, "log10_of_the_rate_per_second_with_1_mol_per_L_of_etchant": {"ωB97M-V": 4.4, "PBE0-D3(BJ)": 3.4, "r²SCAN-D4": 4.0, "LC-ωPBE-D3(BJ)": 3.6, "CCSD(T)": 3.7, "ωB97M-V in C-PCM": 5.3}}], "net_reaction": {"about": "That bond's reaction with the neutral reagent, between separate molecules in the continuum with no explicit water, each at 1 mol/L but for water, which is pure. Against eight measured equilibria, ωB97M-V's net reactions are 28 kJ/mol (109%) too favourable for the four in which HF replaces a borate's OH, and 6 (47%) off on average for the rest.", "smiles": "O + O[Si](O)(O[SiH3])O[SiH3] >> O[SiH3] + O[Si](O)(O)O[SiH3]", "free_energy_at_25_C_kJ_per_mol": {"ωB97M-V": 6.2, "PBE0-D3(BJ)": 7.0, "r²SCAN-D4": 5.2, "LC-ωPBE-D3(BJ)": 8.9, "CCSD(T)": 8.4, "ωB97M-V in C-PCM": 6.6}, "energy_without_thermal_terms_by_ωB97M-V_kJ_per_mol": 19.2}, "starts_in_the_search": 10567, "series": ["Si–OSiH₃, with OH or OSiH₃ on the centre, in which what changes is the number of OSiH₃ groups on the centre", "Si(OSiH₃)–OSiH₃, with OH or F on the centre, in which what changes is the number of F groups on the centre", "Si(OSiH₃)(OH)₂–OSiH₃ with each etchant"], "structures_ang": {"the separate cluster": ["O -2.441 0.734 0.450", "Si -0.810 0.674 0.385", "O -0.113 2.071 0.872", "O -0.294 0.429 -1.129", "Si 0.935 0.482 -2.228", "O -0.396 -0.566 1.340", "Si 0.429 -1.984 1.510", "H -2.897 1.464 0.005", "H -0.295 2.407 1.763", "H 0.892 1.777 -2.947", "H 2.237 0.339 -1.533", "H 0.745 -0.633 -3.183", "H 1.373 -1.848 2.644", "H 1.174 -2.278 0.263", "H -0.540 -3.069 1.789"], "the reactants' complex": ["O -2.404 1.638 -0.844", "Si -1.306 0.593 -0.174", "O -2.015 -0.546 0.644", "O -0.273 1.532 0.726", "Si 1.282 1.561 1.247", "O -0.359 0.039 -1.420", "Si 0.497 -1.269 -1.916", "O -0.363 -2.288 1.742", "H -2.050 2.389 -1.343", "H -0.992 -1.615 1.332", "H 1.446 2.718 2.159", "H 2.217 1.701 0.102", "H 1.613 0.309 1.977", "H 1.681 -1.477 -1.044", "H -0.339 -2.495 -1.890", "H 0.955 -1.021 -3.304", "H 0.410 -1.769 2.006"], "saddle 1": ["O 1.594 -0.052 1.703", "Si 0.658 -0.519 0.427", "O 0.229 -2.107 0.284", "O -0.468 0.566 -0.084", "Si -2.060 0.923 0.101", "O 1.774 -0.403 -0.805", "Si 1.838 0.344 -2.261", "O -0.740 -0.903 2.325", "H 1.001 -0.188 2.474", "H -0.415 -2.276 0.999", "H -2.904 -0.286 -0.059", "H -2.409 1.900 -0.958", "H -2.328 1.539 1.423", "H 0.709 -0.072 -3.133", "H 3.114 -0.041 -2.912", "H 1.802 1.821 -2.114", "H -1.396 -0.245 2.590"], "intermediate 1": ["O -1.030 1.588 0.135", "Si -0.162 0.135 0.044", "O 0.481 -0.342 -1.450", "O -1.657 -0.723 -0.327", "Si -2.380 -1.180 -1.705", "O 1.349 1.000 0.431", "Si 2.458 0.887 1.610", "O 0.054 -0.816 1.429", "H -0.442 2.322 0.361", "H 1.377 0.002 -1.572", "H -3.786 -1.565 -1.400", "H -1.731 -2.363 -2.337", "H -2.426 -0.097 -2.727", "H 3.513 1.909 1.364", "H 1.900 1.151 2.967", "H 3.134 -0.440 1.655", "H -0.653 -1.469 1.523"], "saddle 2": ["O -1.411 0.873 -1.154", "Si -0.718 -0.077 0.010", "O 0.779 -0.707 -0.313", "O -1.624 -1.460 -0.203", "Si -1.415 -3.042 -0.552", "O 0.370 1.948 0.346", "Si 1.897 2.422 0.431", "O -1.089 0.235 1.593", "H -0.977 1.744 -1.100", "H 1.531 -0.097 -0.267", "H -0.554 -3.711 0.459", "H -2.747 -3.694 -0.550", "H -0.796 -3.225 -1.890", "H 2.334 2.838 1.802", "H 2.837 1.313 0.032", "H 2.229 3.570 -0.471", "H -0.646 1.071 1.827"], "the products' complex": ["O -0.159 -0.284 2.997", "Si -0.403 -0.755 1.419", "O -1.995 -1.219 1.260", "O -0.350 0.603 0.482", "Si -1.276 1.653 -0.372", "O 2.026 -1.535 -1.090", "Si 1.940 -0.136 -1.937", "O 0.672 -1.834 1.019", "H -0.798 0.342 3.366", "H -2.250 -2.057 1.674", "H -2.207 2.373 0.534", "H -2.071 0.943 -1.405", "H -0.382 2.634 -1.029", "H 2.362 1.046 -1.138", "H 2.858 -0.265 -3.099", "H 0.572 0.132 -2.459", "H 1.459 -1.643 -0.222"]}, "run_times": ["search by a learned potential (OrbMol-v2) plus a model of solvation, 3 runs (12 to 17 atoms): 74 to 1,195 s each on 16 vCPUs (AMD EPYC).", "convergence of saddles, with the descents to their ends, by B3LYP-D4 in C-PCM water, in PySCF, 2 runs (17 atoms): 377 to 380 s each on 8 vCPUs (AMD EPYC).", "relaxation of the lowest candidates by B3LYP-D4 in C-PCM water, in PySCF, 3 runs (17 atoms): 185 to 283 s each on 8 vCPUs (AMD EPYC, Intel Xeon).", "vibrations by B3LYP-D4 in C-PCM water, in PySCF, 6 runs (15 to 17 atoms): 145 to 276 s each on 16 vCPUs (AMD EPYC).", "relaxation of the lowest candidates by B3LYP-D4 in C-PCM water, in PySCF, 5 runs (2 to 15 atoms): 13 to 315 s each on 4 vCPUs (AMD EPYC, Intel Xeon).", "search by a learned potential (OrbMol-v2) plus a model of solvation, 3 runs (2 to 6 atoms): 10 to 18 s each on 4 vCPUs (AMD EPYC).", "vibrations by B3LYP-D4 in C-PCM water, in PySCF, 4 runs (2 to 12 atoms): 4 to 177 s each on 4 vCPUs (AMD EPYC).", "def2-TZVPD single points in PySCF, in four functionals in SMD water, and in ωB97M-V also in C-PCM and a vacuum, 10 runs (2 to 17 atoms): 11 to 467 s each on 4 vCPUs (AMD EPYC, Intel Xeon)."]}